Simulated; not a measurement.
{"formula": "Ba2CeZnSe5", "space_group": "Cmc2_1", "property": "refractive index and optical absorption", "method": {"name": "r²SCAN+rVV10 by independent particles, moved to HSE06's gap, without excitons, local fields, phonons or spin–orbit coupling", "program": "dft", "known_error": "In our tests on 54 crystals with direct gaps over 1.2 eV, it missed the refractive index measured below the gap by 3% on average, while Abbe numbers were about a quarter too high, and absorption near the edge was often only half the measured."}, "notes": ["The onsets share the error of HSE06's gap. In our three tests on gaps that end in an empty f level, HSE06 without spin–orbit coupling lay 0 to 1.1 eV above the measured optical gap.", "The remaining notes are on the crystal's structure and ground state.", "r²SCAN leaves the 4f electron of trivalent Ce at the Fermi level, which can make an insulator a metal. A partly filled 4f shell has several states in r²SCAN, and a calculation can end in one that is up to 0.1 eV per atom above the lowest."], "caution": "Some of these results are doubtful; see the notes after them.", "values": {"refractive_index_at_long_wavelengths": 2.52, "electronic_permittivity": 6.33, "refractive_index_at_589_nm": 2.91, "refractive_index_at_589_nm_by_polarisation": {"along a": 2.99, "along b": 2.95, "along c": 2.78}, "birefringence_at_long_wavelengths": 0.128, "birefringence_at_589_nm": 0.208, "abbe_number": null, "onset_of_direct_absorption_at_1_per_μm_eV": 1.95, "onset_above_band_gap_eV": 0.49, "onset_of_direct_absorption_at_10_per_μm_eV": 2.45, "direct_absorption_at_589_nm_per_μm": 2.0, "efficiency_of_an_ideal_solar_cell_0.5_μm_thick_by_direct_absorption_percent": 17.1}, "structure": {"cell": {"a": 4.299, "b": 18.479, "c": 13.192}, "sites": [["Ba", "4a", 0, 0.1141, 0], ["Ba", "4a", 0, 0.1221, 0.363], ["Ce", "4a", 0, 0.1999, 0.6697], ["Zn", "4a", 0, 0.4441, 0.2577], ["Se", "4a", 0, 0.0452, 0.6594], ["Se", "4a", 0, 0.2964, 0.0267], ["Se", "4a", 0, 0.3093, 0.3173], ["Se", "4a", 0, 0.3498, 0.6798], ["Se", "4a", 0, 0.5016, 0.4191]], "relaxed_in": "r²SCAN+rVV10", "starting_structure": "a calculated one from the Alexandria database"}, "ground_state": {"method": "r²SCAN+rVV10", "program": "dft", "energy_above_hull_meV_per_atom": 8, "magnetic_order": "none"}, "notes_on_the_results": {"notes": ["Every transition is moved up by 1.03 eV, which makes the least direct gap 1.72 eV, as in HSE06. The band gap in HSE06 is 1.46 eV, and without phonons nothing is absorbed between the two.", "The transition across r²SCAN+rVV10's least direct gap, at Γ, is forbidden or nearly so: its Kane energy 2|p|²/m is under 0.01 eV. The first transition at that point whose mean Kane energy is 1 eV or more lies 2.05 eV higher.", "Some polarisation reaches 1 per μm at 1.88 eV, and at 2.09 eV all of them do, a spread of 0.21 eV. By axis, it is first reached at 1.88 eV along a, 1.94 eV along b and 2.09 eV along c.", "Up to 9 eV, the mean ε₂, smoothed by 0.1 eV, has peaks of 3.9 at 2.8 eV and 8.8 at 7.4 eV.", "Light of 589 nm lies above the direct gap, so the index there is the real part of a complex one, which we haven't tested and which can change fast with the wavelength. The mean index rises by 0.2259 from 656 to 486 nm, for an Abbe number of 8.5, which doesn't count, since the crystal absorbs at or near those wavelengths.", "Sunlight (AM1.5G) offers 30.6 mA/cm² above the band gap of 1.46 eV, of which a film 500 nm thick on a mirror, with no reflection at its front, absorbs 16.3 by direct transitions. With only the radiative loss of a perfect absorber with that gap, a film's efficiency would be 17.1%. That is as uncertain as the absorption near the edge.", "The shift exceeds the gap that it corrects, so the strength of the absorption near the edge is uncertain. r²SCAN+rVV10 misplaces the f levels of Ce, so the transitions from or to them are unreliable.", "Spin–orbit coupling, which is left out, narrows the least direct gap by 0.15 eV, and may move the onsets by as much.", "The remaining notes are on the crystal's structure and ground state.", "At its size, the gap in r²SCAN+rVV10 is typically 20 to 40% too narrow, by our tests, and can be under half the real one.", "Its Ce comes out tetravalent, with no moment, which is doubtful in a compound without N, O, F or Cl: in our tests Ce was trivalent in all 30 such compounds that had a gap and a measured structure, though most of their formulas ask for that. So the real crystal, if it exists, may have moments on Ce, and then a narrower gap or none, whatever the method's usual error."]}, "run_times": {"this_property": ["HSE06 single point with band energies (18 atoms, 40 k-points, bands at 4 k-points): 7.0 min on 32 vCPUs (Intel Xeon).", "r²SCAN+rVV10 single point with independent-particle optics (18 atoms, 80 k-points, 40-point k-mesh for the optics, 261 bands, k·p interpolation between the k-points): 47 s on 16 vCPUs (AMD EPYC).", "r²SCAN+rVV10 single point with independent-particle optics (18 atoms, 80 k-points, 1 k-point for the optics, 73 empty bands): 90 s on 16 vCPUs (Intel Xeon).", "Together these used 4.4 vCPU-hours."]}}